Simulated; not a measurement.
{"formula": "CrRh2Pd", "space_group": "P4/mmm", "property": "plasma frequency and Fermi velocity", "method": {"name": "r²SCAN", "program": "The DFT code and BoltzTraP2 26.3.1", "known_error": "In our tests on 28 metals, its plasma frequencies missed the measured ones by 13% in the median and were mostly too high, most of all in the magnets Fe and FeSn, at 1.7 and 2.6 times the measured."}, "notes": ["BoltzTraP2 interpolated the bands from 1105 irreducible k-points. The sums over the Fermi surface are at 300 K, without spin–orbit coupling. The plasma frequency is Drude's, unscreened. All electrons are taken to have one mean free path λ, which isn't calculated. Correlations that make electrons heavier are left out.", "These are the figures of the magnetic order that is given, and can change much with that order.", "The remaining notes are on the crystal's structure and ground state.", "r²SCAN puts the magnetic metals Cr, Fe and Co too low in energy beside many of their compounds, so one that has been made can seem unstable, most of all where that element is among its competing phases.", "r²SCAN can give a metal moments that are too large, or that the real one lacks, and can choose the wrong order."], "structure": {"cell": {"a": 2.695, "c": 7.618}, "sites": [["Cr", "1a", 0, 0, 0], ["Rh", "2h", 0.5, 0.5, 0.2344], ["Pd", "1b", 0, 0, 0.5]], "relaxed_in": "r²SCAN", "starting_structure": "a calculated one from the Alexandria database"}, "values": {"plasma_frequency_eV": 5.76, "rms_fermi_velocity_1e5_m_per_s": 4.47, "resistivity_times_mean_free_path_1e-16_ohm_m2": 7.19, "lowest_plasma_frequency_eV": 3.62, "highest_plasma_frequency_eV": 6.58, "resistivity_times_mean_free_path_along_best_axis_1e-16_ohm_m2": 5.66, "resistivity_times_mean_free_path_along_worst_axis_1e-16_ohm_m2": 15.7}, "ground_state": {"method": "r²SCAN", "program": "dft", "energy_above_hull_meV_per_atom": 64, "magnetic_order": "antiferromagnetic"}, "notes_on_the_results": {"notes": ["The plasma frequency is 6.58 eV in the ab plane and 3.62 along c, with a root mean square of 5.76. On their own k-mesh, these sums have 0.88 states per eV and atom at the Fermi level.", "The resistivity times λ is 5.66 × 10⁻¹⁶ Ω m² in the ab plane and 15.7 along c, with a harmonic mean of 7.19."]}, "run_times": {"this_property": ["r²SCAN single point with band energies, 8 runs (8 atoms, 2,304 k-points, spin-polarised): from 20 s (bands at 75 k-points) to 36 s (bands at 320 k-points) on 16 vCPUs (AMD EPYC), summing to 3.8 min.", "BoltzTraP2, band interpolation and Boltzmann transport, 4 runs (8 atoms, 22 bands): from 12 s (75 irreducible k-points) to 25 s (1,105 irreducible k-points) on 4 vCPUs (AMD EPYC), summing to 63 s.", "Together these used 65 vCPU-minutes."]}}